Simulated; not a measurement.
{"formula": "Cs4SnSiSe6", "space_group": "Cm", "property": "effective masses", "method": {"name": "r²SCAN+rVV10 without spin–orbit coupling or phonons, as the bare bands' conductivity masses, averaged over each edge's carriers at 300 K", "program": "The DFT code and BoltzTraP2 26.3.1", "known_error": "We have no test on bands as narrow as its holes', whose masses depend strongly on the functional, and whose real carriers often hop as small polarons, while in our tests the electrons' masses of 12 semiconductors were 8% off HSE06's."}, "notes": ["A carrier's mass is the harmonic mean over directions.", "The distance to the next band is the least at one k-point, among the states within 0.1 eV of the edge.", "A density-of-states mass gives the effective density of states at 300 K, and can lie under the conductivity mass where a band isn't parabolic.", "The remaining notes are on the crystal's structure and ground state.", "The gap in r²SCAN+rVV10 is typically 20 to 30% too narrow, by our tests."], "structure": {"cell": {"a": 14.231, "b": 7.406, "c": 10.339, "beta": 123.69}, "sites": [["Cs", "2a", 0, 0, 0], ["Cs", "2a", 0.1706, 0, 0.7276], ["Cs", "2a", 0.3831, 0, 0.54], ["Cs", "2a", 0.7785, 0, 0.1823], ["Sn", "2a", 0.6964, 0, 0.5479], ["Si", "2a", 0.4622, 0, 0.1805], ["Se", "2a", 0.29, 0, 0.1349], ["Se", "2a", 0.4728, 0, 0.974], ["Se", "2a", 0.6881, 0, 0.7797], ["Se", "2a", 0.885, 0, 0.5901], ["Se", "4b", 0.0663, 0.2552, 0.3476]], "relaxed_in": "r²SCAN+rVV10", "starting_structure": "a calculated one from the Open Quantum Materials Database"}, "values": {"electron_mass_mₑ": 1.7, "electron_masses_by_direction_mₑ": {"along b": 1.2, "normal to the ab plane": 1.4, "along a": 4.4}, "electron_density_of_states_mass_mₑ": 1.6, "effective_density_of_conduction_states_at_300_K_per_cm3": 5e+19, "conduction_bottom_at": "Γ", "distance_to_the_next_conduction_band_eV": 0.7, "hole_mass_mₑ": 4.6, "hole_masses_by_direction_mₑ": {"along b": 3.4, "at 3° from a": 5.0, "at 3° from the normal to the ab plane": 6.6}, "hole_density_of_states_mass_mₑ": 4.1, "effective_density_of_valence_states_at_300_K_per_cm3": 2.1e+20, "valence_top_at": "Γ", "distance_to_the_next_valence_band_eV": 0.01}, "ground_state": {"method": "r²SCAN+rVV10", "program": "dft", "energy_above_hull_meV_per_atom": 4, "magnetic_order": "none"}, "notes_on_the_results": {"notes": ["The remaining notes are on the crystal's structure and ground state.", "The crystal's relaxation began in space group P1 with 12 atoms in the primitive cell, and ended within 0.03 Å of the higher symmetry of space group Cm."]}, "run_times": {"this_property": ["r²SCAN+rVV10 single point with band energies, 5 runs (12 atoms, 3×3×3 k-mesh): from 14 s (bands at 62 k-points) to 52 s (bands at 320 k-points) on 16 vCPUs, summing to 2.6 min.", "BoltzTraP2, band interpolation and Boltzmann transport (12 atoms, 6 bands, 474 irreducible k-points): 7 s on 4 vCPUs (AMD EPYC).", "Together these used 42 vCPU-minutes."]}}